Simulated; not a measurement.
{"formula": "CaSb2S4", "space_group": "C2", "property": "Raman spectrum", "method": {"name": "harmonic modes at Γ, from force constants by displacements in r²SCAN+rVV10, and Born charges and Raman tensors by perturbation theory in r²SCAN, with Placzek's formula for a powder's areas at 532 nm and 300 K, off resonance", "program": "The DFT code, with our own scripts for the modes, their symmetries and their areas", "known_error": "In our tests on 40 insulators, half of 110 measured Raman lines were met within 1.4%, and nine in ten within 7%; the line of largest area was the one that is measured strongest in 8 of 10 crystals (whose spectra we took from memory), and no efficiency was set against a measured one."}, "notes": ["Strongest means of largest area. Widths aren't calculated, and a narrow line may stand taller.", "Only a few kinds of bond are examined in naming a mode's motion, so it may also stretch others.", "Stability away from Γ wasn't calculated.", "The values leave out spin–orbit coupling.", "The remaining notes are on the crystal's structure and ground state.", "The gap in r²SCAN+rVV10 is typically 20 to 30% too narrow, by our tests."], "caution": "Some of these results are doubtful; see the notes after them.", "structure": {"cell": {"a": 12.26, "b": 9.383, "c": 8.591, "beta": 134.21}, "sites": [["Ca", "2a", 0, 0, 0], ["Ca", "2b", 0, 0.1527, 0.5], ["Sb", "4c", 0.0034, 0.4958, 0.7312], ["Sb", "4c", 0.2135, 0.8089, 0.6983], ["S", "4c", 0.0356, 0.8762, 0.7305], ["S", "4c", 0.0602, 0.2479, 0.8652], ["S", "4c", 0.1932, 0.4167, 0.6494], ["S", "4c", 0.193, 0.5497, 0.2411]], "relaxed_in": "r²SCAN+rVV10", "starting_structure": "a calculated one from the Alexandria database"}, "values": {"lines_allowed_by_symmetry": 39, "strongest_line_cm-1": 339, "strongest_line_percent_of_area": 21, "strongest_line_efficiency_1e-9_per_cm_per_sr": 3100, "total_efficiency_1e-9_per_cm_per_sr": 15000, "lines": [{"frequency_cm-1": 42, "symmetry": "A", "area_percent_of_strongest": null, "kinetic_energy_and_motion": "Sb 92%"}, {"frequency_cm-1": 59, "symmetry": "B", "area_percent_of_strongest": 2, "kinetic_energy_and_motion": "Sb 82%, S 16%"}, {"frequency_cm-1": 63, "symmetry": "B", "area_percent_of_strongest": 7, "kinetic_energy_and_motion": "Sb 59%, S 40%"}, {"frequency_cm-1": 69, "symmetry": "B", "area_percent_of_strongest": 9, "kinetic_energy_and_motion": "Sb 55%, S 37%"}, {"frequency_cm-1": 70, "symmetry": "A", "area_percent_of_strongest": 57, "kinetic_energy_and_motion": "Sb 78%"}, {"frequency_cm-1": 76, "symmetry": "B", "area_percent_of_strongest": 11, "kinetic_energy_and_motion": "Sb 73%, S 19%"}, {"frequency_cm-1": 79, "symmetry": "A", "area_percent_of_strongest": 46, "kinetic_energy_and_motion": "Sb 66%, S 28%"}, {"frequency_cm-1": 89, "symmetry": "B", "area_percent_of_strongest": 7, "kinetic_energy_and_motion": "S 65%, Sb 25%"}, {"frequency_cm-1": 95, "symmetry": "A", "area_percent_of_strongest": 28, "kinetic_energy_and_motion": "Sb 70%, S 26%"}, {"frequency_cm-1": 101, "symmetry": "A", "area_percent_of_strongest": 12, "kinetic_energy_and_motion": "S 51%, Ca 31%, Sb 18%"}, {"frequency_cm-1": 103, "symmetry": "B", "area_percent_of_strongest": 7, "kinetic_energy_and_motion": "S 68%, Sb 21%"}, {"frequency_cm-1": 110, "symmetry": "A", "area_percent_of_strongest": 8, "kinetic_energy_and_motion": "Sb 63%, S 29%"}, {"frequency_cm-1": 124, "symmetry": "B", "area_percent_of_strongest": 3, "kinetic_energy_and_motion": "S 63%, Ca 20%, Sb 17%"}, {"frequency_cm-1": 124, "symmetry": "B", "area_percent_of_strongest": 2, "kinetic_energy_and_motion": "S 54%, Ca 28%, Sb 18%"}, {"frequency_cm-1": 129, "symmetry": "A", "area_percent_of_strongest": 3, "kinetic_energy_and_motion": "S 55%, Ca 23%, Sb 21%"}, {"frequency_cm-1": 145, "symmetry": "B", "area_percent_of_strongest": 1, "kinetic_energy_and_motion": "Ca 49%, S 34%, Sb 17%"}, {"frequency_cm-1": 149, "symmetry": "B", "area_percent_of_strongest": 2, "kinetic_energy_and_motion": "S 43%, Ca 36%, Sb 21%"}, {"frequency_cm-1": 151, "symmetry": "A", "area_percent_of_strongest": 10, "kinetic_energy_and_motion": "S 70%, Ca 25%"}, {"frequency_cm-1": 164, "symmetry": "A", "area_percent_of_strongest": 26, "kinetic_energy_and_motion": "S 77%"}, {"frequency_cm-1": 168, "symmetry": "A", "area_percent_of_strongest": 8, "kinetic_energy_and_motion": "S 67%, Ca 23%"}, {"frequency_cm-1": 170, "symmetry": "B", "area_percent_of_strongest": 3, "kinetic_energy_and_motion": "Ca 70%, S 23%"}, {"frequency_cm-1": 182, "symmetry": "A", "area_percent_of_strongest": 2, "kinetic_energy_and_motion": "Ca 46%, S 30%, Sb 24%"}, {"frequency_cm-1": 186, "symmetry": "B", "area_percent_of_strongest": "<1", "kinetic_energy_and_motion": "S 62%, Ca 33%"}, {"frequency_cm-1": 201, "symmetry": "B", "area_percent_of_strongest": 4, "kinetic_energy_and_motion": "S 48%, Ca 44%"}, {"frequency_cm-1": 202, "symmetry": "A", "area_percent_of_strongest": 13, "kinetic_energy_and_motion": "S 90%"}, {"frequency_cm-1": 208, "symmetry": "A", "area_percent_of_strongest": 10, "kinetic_energy_and_motion": "S 91%; stretches Sb–S"}, {"frequency_cm-1": 209, "symmetry": "B", "area_percent_of_strongest": 4, "kinetic_energy_and_motion": "S 67%, Ca 30%"}, {"frequency_cm-1": 241, "symmetry": "B", "area_percent_of_strongest": 2, "kinetic_energy_and_motion": "S 83%; stretches Sb–S"}, {"frequency_cm-1": 251, "symmetry": "A", "area_percent_of_strongest": 3, "kinetic_energy_and_motion": "S 87%; stretches Sb–S"}, {"frequency_cm-1": 254, "symmetry": "B", "area_percent_of_strongest": 3, "kinetic_energy_and_motion": "S 84%; stretches Sb–S"}, {"frequency_cm-1": 268, "symmetry": "A", "area_percent_of_strongest": 11, "kinetic_energy_and_motion": "S 98%; stretches Sb–S"}, {"frequency_cm-1": 287, "symmetry": "B", "area_percent_of_strongest": 1, "kinetic_energy_and_motion": "S 82%, Sb 18%; stretches Sb–S"}, {"frequency_cm-1": 303, "symmetry": "A", "area_percent_of_strongest": 22, "kinetic_energy_and_motion": "S 86%; stretches Sb–S"}, {"frequency_cm-1": 311, "symmetry": "B", "area_percent_of_strongest": 3, "kinetic_energy_and_motion": "S 81%, Sb 18%; stretches Sb–S"}, {"frequency_cm-1": 319, "symmetry": "A", "area_percent_of_strongest": 25, "kinetic_energy_and_motion": "S 87%; stretches Sb–S"}, {"frequency_cm-1": 332, "symmetry": "B", "area_percent_of_strongest": 6, "kinetic_energy_and_motion": "S 86%; stretches Sb–S"}, {"frequency_cm-1": 339, "symmetry": "A", "area_percent_of_strongest": 100, "kinetic_energy_and_motion": "S 91%; stretches Sb–S"}, {"frequency_cm-1": 341, "symmetry": "B", "area_percent_of_strongest": 11, "kinetic_energy_and_motion": "S 83%, Sb 16%; stretches Sb–S"}, {"frequency_cm-1": 347, "symmetry": "A", "area_percent_of_strongest": 12, "kinetic_energy_and_motion": "S 83%, Sb 17%; stretches Sb–S"}], "optical_modes_by_where_symmetry_allows_them": {"Raman and infrared": "19A + 20B"}, "mean_electronic_permittivity": 7.21}, "ground_state": {"method": "r²SCAN+rVV10", "program": "dft", "energy_above_hull_meV_per_atom": 69, "magnetic_order": "none"}, "notes_on_the_results": {"notes": ["Its lines under 50 cm⁻¹ aren't counted among the strongest, in the shares or in the efficiencies. They lie close to the laser's own line, and their areas go nearly as the inverse square of an unsure frequency. As calculated, and in percent of the strongest line above 50 cm⁻¹, the area is 56 at 42 cm⁻¹.", "In the vibration at 339 cm⁻¹, with the largest move of an atom taken as 0.1 Å, the first-order changes of length include −0.02 to +0.11 Å for Sb–S (2.42 to 2.76 Å long, and changing most at 2.46) and −0.09 to +0.03 Å for Ca–S (2.82 to 3.10 Å long, and changing most at 2.88).", "For the three strongest lines above 50 cm⁻¹, the sites with at least 15% of the kinetic energy are: S3 (38%), S1 (36%) and S2 (17%) in the A line at 339 cm⁻¹; Sb1 (42%) and Sb2 (37%) in the A line at 70 cm⁻¹; Sb1 (53%) in the A line at 79 cm⁻¹. An element's sites are numbered in the structure's order.", "With a least direct gap of only 1.69 eV in r²SCAN+rVV10, the Raman strengths are rough, and in our test a gap of 1.2 eV gave ZnO the wrong strongest line. They grow fast as a gap narrows, so any error in the gap shows in them, and a laser of 2.33 eV that is near the real gap, or above it, gives other strengths, by resonance.", "Polar modes are given at their transverse frequencies, with only the Raman area that is scattered within about 15 cm⁻¹ of those. Their longitudinal and oblique waves scatter at other frequencies, up to 361 cm⁻¹, and are left out of the lines, the total and the shares.", "The remaining notes are on the crystal's structure and ground state.", "The crystal's relaxation began in space group P1 with 14 atoms in the primitive cell, and ended within 0.03 Å of the higher symmetry of space group C2."]}, "run_times": {"this_property": ["r²SCAN+rVV10 finite-difference Γ-point phonons with their ground state (14 atoms, 4×4×4 k-mesh): 9.2 min on 16 vCPUs (Intel Xeon).", "r²SCAN DFPT permittivity and Born charges with their ground state (14 atoms, 4×4×4 k-mesh, further k-points of its own for the field's response): 59 s on 16 vCPUs (AMD EPYC).", "r²SCAN DFPT Raman tensors and χ⁽²⁾ with their ground state (14 atoms, 3×3×3 k-mesh, 100-point k-mesh for the density and further k-points of its own for the field's response): 10 min on 16 vCPUs (Intel Xeon).", "Together these used 5.4 vCPU-hours."]}}